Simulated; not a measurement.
{"formula": "TiV4W3", "space_group": "P4/mmm", "property": "Bader charges", "method": {"name": "r²SCAN, with Bader's analysis of the density", "program": "our DFT code", "known_error": "In our tests on over 100 crystals, our DFT code's and VASP's mean charges of an element differed by 0.01 e in the median, and by about 0.3 e at most, in perchlorates, where our DFT code's match a calculation with all the electrons."}, "notes": ["Sites are numbered by element in the order of the structure's list, and are given only where an element's atoms differ by 0.05 e or more.", "A Bader charge is not an oxidation state: in a salt it's usually smaller, and in an alloy it also counts how the atoms share the space.", "Our own script averages the atoms' charges, and gives any maximum of the density on a bond between two like atoms of a non-metal or metalloid to those atoms.", "Electrons between the atoms, as in an electride, count as an atom's unless the density has a maximum there.", "The values leave out spin–orbit coupling."], "caution": "The crystal's structure or ground state is in some doubt; see the notes after the results.", "values": {"mean_charges_e": {"Ti": 1.06, "V": 0.56, "W": -1.1}, "charges_of_unlike_sites_e": {"W1": -1.09, "W2": -1.48, "W3": -0.73}, "mean_basin_volumes_Å3": {"Ti": 10.6, "V": 11.2, "W": 20.5}}, "structure": {"cell": {"a": 4.355, "c": 6.16}, "sites": [["Ti", "1a", 0, 0, 0], ["V", "4i", 0, 0.5, 0.255], ["W", "1b", 0, 0, 0.5], ["W", "1c", 0.5, 0.5, 0], ["W", "1d", 0.5, 0.5, 0.5]], "relaxed_in": "r²SCAN", "starting_structure": "a calculated one from the Alexandria database"}, "ground_state": {"method": "r²SCAN", "program": "our DFT code", "energy_above_hull_meV_per_atom": 29, "magnetic_order": "ferromagnetic", "kind_of_order_is_decided_in_this_method": false}, "notes_on_the_results": {"notes": ["The remaining notes are on the crystal's structure and ground state.", "The magnetic order is undecided, since the lowest states are too close to rank with confidence. DFT often gives a metal weak moments that the real one lacks, so this one's may not be real."]}, "run_times": {"this_property": ["Our DFT code, r²SCAN single point with Bader charges (8 atoms, 768 k-points, spin-polarised): 86 s on 4 vCPUs (AMD EPYC)."]}}